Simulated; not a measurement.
{"material": "Al0.75Sc0.25N with La on 16.7% of the cation sites, stress-free", "series": ["Wurtzites with 8 La on cation sites, in a cell of 48 formula units, stress-free: the host changes", "Al0.75Sc0.25N with 8 X on cation sites, in a cell of 48 formula units, stress-free: the element X changes", "Al0.75Sc0.25N with n La on cation sites, in a cell of 48 formula units, stress-free: the number n changes"], "method": "Plane-wave PAW DFT in our DFT code, with static nuclei, in a neutral periodic cell of 48 formula units, Al28Sc12La8N48. Structures were searched with the learned potential PET-MAD, which also proposed the steps, and relaxed on r²SCAN+rVV10's forces at the k-point (¼, ¼, ¼). Values in r²SCAN, PBEsol and LDA are each relaxed again in that functional, on its own lattice, and HSE06's are single points on the r²SCAN+rVV10 structures. Energies, gaps and charges are taken on four k-points that include Γ, after a search for lower electronic states, which also tries spin in the main method, and in the others if the gap is narrow. A gap is between the last filled and the first empty level there, a defect's included. The smooth cutoff is centred at 570 eV, or 510 eV in HSE06. The cell's size and c/a are free, and it keeps its hexagonal or cubic shape. The cations are in one fixed quasi-random arrangement. Coordinations are Hoppe's effective ones, with their weighted bond lengths. The layered structure is the wurtzite's own cell, relaxed with each column's mean buckling held at zero, so it needn't be a minimum. Rock salt and zinc blende have a quasi-random arrangement of their own. Two cells' levels are lined up by the mean electrostatic potential at their N atoms. There is no vibrational, surface or interface energy.", "known_errors": ["The checks against measurements give mean differences, for r²SCAN+rVV10 unless another method is named. Our marks were set beforehand. A value's is in brackets, and changes between compositions or stresses have to be within 50% of their size, with 80% going the right way.", "The lattice constant a, against AlScN and GaScN films: 0.8% off on 13 values (mark 1%); the changes are 31% off; 9 of 9 go the right way. This met our marks.", "The ratio c/a, against AlScN, AlBN, GaScN and ZnMgO films: 0.9% off on 20 values (mark 1.5%); the changes are 33% off; 12 of 12 go the right way. This met our marks.", "The HSE06 gap, against AlScN, AlBN, AlYN and ZnMgO films: 12% off on 13 values (mark 10%); the changes are 39% off; 7 of 8 go the right way. This missed our marks.", "The dopant's share past which rock salt is lower than wurtzite, against where it first appears in films: 33% off on 4 values (mark 25%). This missed our marks. It's 49% against 35 to 40% in AlScN, 37% against 58% in ZnMgO, and 19% against 30% in AlCrN.", "Other dopants weren't checked, nor the effects of vacancies or strain.", "VASP's r²SCAN+rVV10 differs by 1% on 7 energies (of 339 meV per formula unit on average).", "In undoped crystals, on 33 energies (of 350 meV per formula unit on average), the differences from the RPA are 3% for r²SCAN+rVV10, 5% for r²SCAN, 9% for PBEsol, 6% for LDA and 4% for HSE06.", "A doped cell's stress-free phases are searched twice, the second time harder. So a lower form may remain.", "Another quasi-random arrangement of the dopants changed 36 energies between phases by 5% on average, and 27 meV per formula unit at most."], "energy_over_the_wurtzite_phase_meV_per_formula_unit": {"layered hexagonal (held flat)": {"r²SCAN+rVV10": 181.8, "r²SCAN": 188.7, "PBEsol": 139.5, "LDA": 137.5, "HSE06": 177.5, "methods_agree_on_the_sign": "yes"}, "zinc blende": {"r²SCAN+rVV10": 79.7, "r²SCAN": 80.8, "PBEsol": 77.5, "LDA": 76.7, "HSE06": 88.7, "methods_agree_on_the_sign": "yes"}}, "lowest_of_these": {"r²SCAN+rVV10": "wurtzite", "r²SCAN": "wurtzite", "PBEsol": "wurtzite", "LDA": "wurtzite", "HSE06": "wurtzite"}, "changes": {"from": "AlN with Sc on 25% of the cation sites, stress-free", "the layered hexagonal (held flat) phase's energy over the wurtzite phase's, in meV per formula unit": {"r²SCAN+rVV10": 70.2, "r²SCAN": 66.4, "PBEsol": 64.7, "LDA": 71.1, "HSE06": 67.8, "methods_agree_on_the_sign": "yes"}, "the zinc blende phase's energy over the wurtzite phase's, in meV per formula unit": {"r²SCAN+rVV10": -20.1, "r²SCAN": -18.1, "PBEsol": -15.9, "LDA": -19.8, "HSE06": -15.0, "methods_agree_on_the_sign": "yes"}, "the wurtzite phase's gap, in eV": {"r²SCAN+rVV10": -1.43, "r²SCAN": -1.43, "PBEsol": -1.35, "LDA": -1.29, "HSE06": -1.53, "methods_agree_on_the_sign": "yes"}, "the wurtzite phase's last filled and first empty levels, in eV": {"HSE06": [0.79, -0.74]}}, "phases": {"wurtzite": {"search": "PET-MAD relaxed 51 starts, of which 51 kept this phase, and r²SCAN+rVV10 refined 2.", "r²SCAN+rVV10": {"a_A": 3.364, "c_A": 5.207, "c_over_a": 1.548, "mean_u": 0.3928, "least_and_most_buckling_of_a_column_A": [0.22, 0.75], "volume_per_cation_site_A3": 25.51, "by_element": {"Al": {"coordination": 3.9, "bond_A": 1.923, "bader_charge_e": 2.48}, "La": {"coordination": 4.1, "bond_A": 2.344, "bader_charge_e": 1.8}, "Sc": {"coordination": 4.0, "bond_A": 2.107, "bader_charge_e": 1.88}, "N": {"coordination": 3.4, "bond_A": 1.971, "bader_charge_e": -2.21}}}, "r²SCAN": {"a_A": 3.37, "c_A": 5.22}, "PBEsol": {"a_A": 3.367, "c_A": 5.181}, "LDA": {"a_A": 3.34, "c_A": 5.136}, "gap_eV": {"r²SCAN+rVV10": 2.5, "r²SCAN": 2.54, "PBEsol": 2.08, "LDA": 2.11, "HSE06": 3.28}}, "layered hexagonal (held flat)": {"r²SCAN+rVV10": {"a_A": 3.56, "c_A": 4.531, "c_over_a": 1.273, "mean_u": 0.5, "least_and_most_buckling_of_a_column_A": [0.0, 0.0], "volume_per_cation_site_A3": 24.86, "by_element": {"Al": {"coordination": 4.0, "bond_A": 1.964, "bader_charge_e": 2.48}, "La": {"coordination": 4.6, "bond_A": 2.376, "bader_charge_e": 1.79}, "Sc": {"coordination": 4.6, "bond_A": 2.132, "bader_charge_e": 1.88}, "N": {"coordination": 3.7, "bond_A": 2.02, "bader_charge_e": -2.22}}}, "r²SCAN": {"a_A": 3.566, "c_A": 4.545}, "PBEsol": {"a_A": 3.569, "c_A": 4.484}, "LDA": {"a_A": 3.541, "c_A": 4.44}, "gap_eV": {"r²SCAN+rVV10": 1.66, "r²SCAN": 1.69, "PBEsol": 1.37, "LDA": 1.32, "HSE06": 2.32}, "last_filled_and_first_empty_levels'_shifts_from_the_wurtzite_phase_eV": {"HSE06": [0.5, -0.45]}}, "rock salt": {"search": "PET-MAD relaxed 75 starts, of which 53 kept this phase, and r²SCAN+rVV10 refined 2.", "not_found": "In r²SCAN+rVV10 it distorted past our own limit of 0.40 Å rms. It ended 0.41 Å rms from that lattice's sites. That end lies at +235.5 meV per formula unit from the wurtzite phase."}, "zinc blende": {"search": "PET-MAD relaxed 51 starts, of which 51 kept this phase, and r²SCAN+rVV10 refined 2.", "r²SCAN+rVV10": {"a_A": 4.668, "volume_per_cation_site_A3": 25.43, "by_element": {"Al": {"coordination": 4.0, "bond_A": 1.926, "bader_charge_e": 2.47}, "Sc": {"coordination": 3.9, "bond_A": 2.083, "bader_charge_e": 1.85}, "La": {"coordination": 3.9, "bond_A": 2.364, "bader_charge_e": 1.78}, "N": {"coordination": 3.4, "bond_A": 1.977, "bader_charge_e": -2.2}}}, "r²SCAN": {"a_A": 4.679}, "PBEsol": {"a_A": 4.665}, "LDA": {"a_A": 4.625}, "gap_eV": {"r²SCAN+rVV10": 2.51, "r²SCAN": 2.52, "PBEsol": 2.09, "LDA": 2.14, "HSE06": 3.29}, "last_filled_and_first_empty_levels'_shifts_from_the_wurtzite_phase_eV": {"HSE06": [-0.15, -0.14]}}}, "r²SCAN+rVV10_structure_of_the_wurtzite_phase": {"cell_A": [[10.091, 0.0, 0.0], [0.0, 11.652, 0.0], [0.0, 0.0, 10.414]], "fractional_positions": {"Al": "0.0039 0.0020 0.0053; 0.1630 0.2410 0.0214; 0.9944 0.1552 0.2484; 0.1691 0.4131 0.2296; 0.9957 0.0017 0.4979; 0.9974 0.1474 0.7534; 0.0028 0.4884 0.0209; 0.1649 0.9287 0.2546; 0.0101 0.5130 0.5048; 0.1587 0.7612 0.5157; 0.0000 0.6766 0.7606; 0.1583 0.9218 0.7493; 0.3483 0.1638 0.2527; 0.5009 0.4050 0.2641; 0.5163 0.2484 0.4921; 0.3374 0.4969 0.0217; 0.4942 0.7566 0.0120; 0.5018 0.9249 0.2491; 0.4843 0.7524 0.4921; 0.4894 0.9178 0.7602; 0.8491 0.2387 0.0057; 0.6693 0.1705 0.2412; 0.8359 0.2416 0.4949; 0.6740 0.1565 0.7598; 0.8339 0.7612 0.0141; 0.8334 0.9332 0.2432; 0.6553 0.4926 0.4887; 0.8465 0.9204 0.7737", "La": "0.1703 0.2532 0.4780; 0.1759 0.4194 0.7771; 0.0143 0.6733 0.2457; 0.6646 0.0183 0.5088; 0.8423 0.3986 0.7309; 0.6682 0.4858 0.0006; 0.8176 0.7539 0.5020; 0.6569 0.6749 0.7621", "Sc": "0.1684 0.7556 0.9790; 0.3204 0.9945 0.0089; 0.4918 0.2491 0.9944; 0.3352 0.9869 0.4866; 0.3302 0.1555 0.7492; 0.4927 0.4055 0.7171; 0.3349 0.6846 0.2426; 0.3343 0.5169 0.4698; 0.3339 0.6752 0.7373; 0.6673 0.9985 0.9832; 0.8374 0.3968 0.2640; 0.6546 0.6725 0.2353", "N": "0.0061 0.0019 0.1885; 0.1696 0.2387 0.2109; 0.9774 0.1538 0.4291; 0.1554 0.4445 0.4197; 0.9975 0.9945 0.6891; 0.1497 0.2290 0.7042; 0.0035 0.1599 0.9459; 0.1728 0.4118 0.0076; 0.0009 0.4804 0.1973; 0.1887 0.7871 0.1703; 0.0158 0.6698 0.4675; 0.1469 0.9159 0.4407; 0.0091 0.5305 0.6867; 0.1554 0.7624 0.7086; 0.9873 0.6539 0.9589; 0.1500 0.9275 0.9296; 0.3332 0.0054 0.2141; 0.5015 0.2509 0.1949; 0.3751 0.1567 0.4350; 0.5015 0.4032 0.4479; 0.3281 0.9871 0.6968; 0.5203 0.2249 0.6795; 0.3166 0.1658 0.9529; 0.4604 0.4120 0.9220; 0.3456 0.4936 0.2084; 0.4948 0.7734 0.1886; 0.3155 0.6961 0.4478; 0.5008 0.8996 0.4260; 0.3410 0.5127 0.6662; 0.4872 0.7777 0.6724; 0.3492 0.6553 0.9536; 0.4849 0.9041 0.9405; 0.6613 0.0095 0.1991; 0.8384 0.2275 0.1852; 0.6768 0.2022 0.4182; 0.8460 0.4154 0.4700; 0.6670 0.9903 0.7505; 0.8325 0.2006 0.6737; 0.6820 0.1819 0.9389; 0.8705 0.3942 0.9605; 0.6605 0.4835 0.2208; 0.8214 0.7759 0.1985; 0.6193 0.6475 0.4396; 0.8491 0.9332 0.4224; 0.6552 0.4932 0.6724; 0.8535 0.7678 0.7279; 0.6656 0.6894 0.9930; 0.8515 0.9174 0.9565"}}, "run_times": ["one phase's search with PET-MAD, and its r²SCAN+rVV10 relaxations in our DFT code, 2 runs (96 atoms): 244 to 362 s each on 4 vCPUs (AMD EPYC).", "one phase's search with PET-MAD, and its r²SCAN+rVV10 relaxations in our DFT code, 4 runs (96 atoms): 195 to 476 s each on 8 vCPUs (AMD EPYC).", "one route's r²SCAN+rVV10 relaxations and elastic bands in our DFT code, with starts and steps from PET-MAD (96 atoms): 1,252 s on 8 vCPUs (AMD EPYC).", "r²SCAN+rVV10 single points in our DFT code, with a search for lower electronic states and Bader charges (96 atoms): 606 s on 16 vCPUs (AMD EPYC).", "the phases, bands and saddle relaxed again in r²SCAN, in our DFT code, with steps from PET-MAD (96 atoms): 630 s on 8 vCPUs (AMD EPYC).", "r²SCAN single points in our DFT code, with a search for lower electronic states (96 atoms): 264 s on 16 vCPUs (AMD EPYC).", "the phases, bands and saddle relaxed again in PBEsol, in our DFT code, with steps from PET-MAD (96 atoms): 556 s on 8 vCPUs (AMD EPYC).", "PBEsol single points in our DFT code, with a search for lower electronic states (96 atoms): 55 s on 16 vCPUs (AMD EPYC).", "the phases, bands and saddle relaxed again in LDA, in our DFT code, with steps from PET-MAD (96 atoms): 593 s on 8 vCPUs (AMD EPYC).", "LDA single points in our DFT code, with a search for lower electronic states (96 atoms): 47 s on 16 vCPUs (AMD EPYC).", "HSE06 single points in our DFT code, with a search for lower electronic states (96 atoms): 46 s on one H200."]}